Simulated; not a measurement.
{"formula": "Sr2Ag3AlGe4", "space_group": "P-4m2", "property": "relaxed structure and formation energy", "method": {"name": "r²SCAN", "program": "dft", "known_error": "On alloys and other crystals with few anions or none in our tests, it missed measured formation enthalpies by 0.05 eV per atom and volumes by 1.5% on average. Its competing phases and elements may have used any of our builds. Put on one zero, their energies agreed within 0.13 meV per atom in nine of ten, but about one magnetic run in fifty ended in another state."}, "notes": ["A learned potential took the relaxation's first steps, and DFT finished it. No distortion of lower symmetry was looked for, except any that an order of spins or orbitals brings, so the crystal may be unstable against one.", "The hull is built from a list of measured and predicted phases of these elements, in the same method. Most of those were relaxed by a learned potential and then loosely by DFT, which in a few left the potential's cell as it was.", "In our tests the cohesive energies of 22 transition metals missed by 0.4 eV per atom on average, and a compound carries its elements' errors in proportion.", "The states at the Fermi level are averaged over about 0.1 eV.", "A label such as Ag1 counts that element's sites, in the structure's order.", "The formation energy is relative to fcc Sr (ferromagnetic in r²SCAN, unlike the real metal; the moments lower that metal by about 8 meV per Sr atom), fcc Ag, fcc Al and diamond Ge.", "Our list of phases has no other structure of this formula, so none was compared."], "values": {"formation_energy_eV_per_atom": -0.337, "energy_above_hull_meV_per_atom": 57, "cohesive_energy_eV_per_atom": 3.47, "band_gap_eV": 0.0, "states_at_fermi_level_per_eV_per_atom": 0.26, "unenhanced_sommerfeld_coefficient_mJ_per_K2_per_mol_of_atoms": 0.61, "density_g_per_cm3": 6.32, "volume_Å3_per_atom": 21.44, "magnetic_order": "none", "dimensions_of_bonding": 3, "is_polar": false, "nearest_neighbours_Å": {"Ag–Ge": 2.59, "Al–Ge": 2.66, "Sr–Ag": 3.3}, "neighbours": {"Sr": "6 Ag (4 at 3.30 and 2 at 3.62 Å), 8 Ge (4 at 3.33 and 4 at 3.59 Å) and 2 Al at 3.62 Å", "Ag1": "4 Ge at 2.66 Å, 4 Al at 3.05 Å and 4 Sr at 3.62 Å", "Ag2": "5 Ge (1 at 2.59 and 4 at 2.69 Å) and 4 Sr at 3.30 Å", "Al": "4 Ge at 2.66 Å, 4 Ag at 3.05 Å and 4 Sr at 3.62 Å", "Ge1 and Ge2": "4 Ag at 2.69 Å, 4 Ge at 3.05 Å and 4 Sr at 3.59 Å [distorted cuboctahedron]", "Ge3": "3 Ag (1 at 2.59 and 2 at 2.66 Å), 2 Al at 2.66 Å and 4 Sr at 3.33 Å"}, "lowest_mixture_of_other_formulas": [{"formula": "SrAg2Ge2", "space_group": "I4/mmm", "share_of_atoms": 0.75, "formation_energy_eV_per_atom": -0.362, "structure_is_from": "the Materials Project"}, {"formula": "SrAl2Ge2", "space_group": "P-3m1", "share_of_atoms": 0.25, "formation_energy_eV_per_atom": -0.489, "structure_is_from": "the Materials Project"}], "energy_above_that_mixture_meV_per_atom": 57}, "structure": {"cell": {"a": 4.307, "c": 11.555}, "sites": [["Sr", "2g", 0, 0.5, 0.2513], ["Ag", "1a", 0, 0, 0], ["Ag", "2g", 0, 0.5, 0.6399], ["Al", "1b", 0.5, 0.5, 0], ["Ge", "1c", 0.5, 0.5, 0.5], ["Ge", "1d", 0, 0, 0.5], ["Ge", "2g", 0, 0.5, 0.8642]], "relaxed_in": "r²SCAN", "before_relaxation": {"source": "a calculated one from the Alexandria database", "space_group": "P-4m2", "cell": {"a": 4.339, "c": 11.664}, "sites": [["Sr", "2g", 0, 0.5, 0.2486], ["Ag", "1a", 0, 0, 0], ["Ag", "2g", 0, 0.5, 0.6407], ["Al", "1b", 0.5, 0.5, 0], ["Ge", "1c", 0.5, 0.5, 0.5], ["Ge", "1d", 0, 0, 0.5], ["Ge", "2g", 0, 0.5, 0.8645]]}}, "notes_on_the_results": {"notes": ["No lower state came from starting with parallel or opposed spins."]}, "run_times": {"relaxation_and_ground_state": ["The learned potential PET-MAD, first guess at the structure, which DFT may not use (10 atoms): 12 s on 4 vCPUs (AMD EPYC).", "r²SCAN single point, 8 runs: from 11 s (10 atoms, 144 k-points, light settings) to 43 s (20 atoms, 72 k-points, spin-polarised, light settings) on 4 vCPUs (AMD EPYC), summing to 2.9 min.", "r²SCAN single point, 2 runs (20 atoms, 72 k-points, spin-polarised, light settings): 22 to 23 s each on 16 vCPUs (AMD EPYC).", "r²SCAN relaxation (10 atoms, 196 k-points, 6 steps): 14 s on 16 vCPUs (AMD EPYC).", "r²SCAN single point with band energies (10 atoms, 200 k-points, bands at 121 k-points): 16 s on 16 vCPUs (AMD EPYC).", "Together these used 32 vCPU-minutes."]}}